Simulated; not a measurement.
{"formula": "CoPa2ZrS5", "space_group": "Cmc2_1", "property": "orbital make-up of the electronic states", "method": {"name": "r²SCAN, with Löwdin's projections of the states", "program": "our DFT code", "known_error": "In our tests on 61 crystals, our DFT code and VASP agreed within 0.05 eV on a centre and 1 point on a share nine times in ten, but another choice of orbitals often changes a share by 10 to 60% of itself, and typically moves a centre by 0.1 eV, or by 0.3 for an early metal's d and 0.7 for a metal's p."}, "notes": ["Our DFT code projects the states on free atoms' orbitals, made orthogonal by Löwdin's method, and our own script averages over energy, so counts and shares are approximate.", "A shell's centre is the mean energy of the middle 80% of its filled states, over all its element's atoms, and its marks are the means around their 10% and 90% points. Its count includes its share of the bonds, so a formally empty shell has one too.", "Energies are from the Fermi level, and states are counted down to −12 eV, or −17 for Pa 6d, Zr 4d and S 3p. A shell may have gaps between its marks, so its centre is a mean and needn't be a level. Weight in a distant band can pull a mark far out, and the centre too.", "In reality the 5f states of Pa are much changed by spin–orbit coupling and by correlation, which are left out, so their figures are only a rough guide.", "Densities of states are of both spins, and are converged to about 5%, except beside narrow peaks and in dips. Those at the Fermi level are averaged over about 0.1 eV, so beside a steep edge they take in its tail.", "The rest of the states lies in shells that aren't named, such as most elements' outer s, or in no orbital, as between the atoms. Most metals' empty p shells aren't projected on, so their neighbours' counts and shares take in part of that weight.", "The d shell of Pa is wide enough to take in part of the neighbours' states, so its weight in the filled states and at the Fermi level can be too high.", "The remaining notes are on the crystal's structure and ground state.", "Few compounds of Pa have been made, so a missing competing phase is likelier than usual.", "A partly filled 5f shell has several states in r²SCAN, and a calculation can end in one that is up to 0.1 eV per atom above the lowest, with another gap and another ranking of the magnetic orders. In our tests, r²SCAN's volumes for metals with moments on uranium, plutonium or americium ran from 6% too small to 15% too large.", "The ground state's moments on protactinium are the spins alone, without the orbital moments that spin–orbit coupling brings. The real moments on protactinium, and their order, may be quite different, and in many such metals they vanish.", "DFT can miss strong correlation in the 5f bands of protactinium, so the real states at the Fermi level may be quite different.", "r²SCAN can give a metal moments that are too large, or that the real one lacks, and can choose the wrong order.", "r²SCAN puts the magnetic metals Cr, Fe and Co too low in energy beside many of their compounds, so this crystal's energy above the hull may be too high."], "caution": "The crystal's structure or ground state is in some doubt; see the notes after the results.", "structure": {"cell": {"a": 3.638, "b": 16, "c": 11.545}, "sites": [["Co", "4a", 0, 0.0582, 0], ["Pa", "4a", 0, 0.3809, 0.2858], ["Pa", "4a", 0, 0.3914, 0.9316], ["Zr", "4a", 0, 0.3279, 0.6026], ["S", "4a", 0, 0.0037, 0.3352], ["S", "4a", 0, 0.1612, 0.605], ["S", "4a", 0, 0.1881, 0.9468], ["S", "4a", 0, 0.1948, 0.2679], ["S", "4a", 0, 0.4859, 0.5986]], "relaxed_in": "r²SCAN", "starting_structure": "a calculated one from the Alexandria database"}, "values": {"filled_shells": {"Co 3d": {"electrons_per_atom": 7.9, "centre_eV": -1.93, "lower_mark_eV": -4.9, "upper_mark_eV": -0.7}, "Pa 6d": {"electrons_per_atom": 2.6, "centre_eV": null, "lower_mark_eV": null, "upper_mark_eV": -1.1}, "Pa 5f": {"electrons_per_atom": 1.9, "centre_eV": -1.58, "lower_mark_eV": -5.0, "upper_mark_eV": -0.3}, "Zr 4d": {"electrons_per_atom": 3.0, "centre_eV": null, "lower_mark_eV": null, "upper_mark_eV": -0.9}, "S 3p": {"electrons_per_atom": 4.4, "centre_eV": -5.04, "lower_mark_eV": -6.8, "upper_mark_eV": -3.2}}, "states_at_the_fermi_level_per_eV_per_atom": 0.39, "mean_states_per_eV_per_atom_in_ranges_from_the_fermi_level": {"−1.5 to 0 eV": 0.56, "−0.3 to 0 eV": 0.27, "0 to 0.3 eV": 0.9, "0 to 1.5 eV": 1.92}, "shares_at_the_fermi_level_percent": {"Pa 5f": 58, "Pa 6d": 13, "Zr 4d": 11, "Co 3d": 9, "S 3p": 4, "the rest": 4}, "states_at_the_fermi_level_per_eV_per_atom_of_its_element": {"Co 3d": 0.32, "Pa 6d": 0.23, "Pa 5f": 1.02, "Zr 4d": 0.4, "S 3p": 0.03}}, "ground_state": {"method": "r²SCAN", "program": "our DFT code", "energy_above_hull_meV_per_atom": 59, "magnetic_order": "antiferromagnetic", "kind_of_order_is_decided_in_this_method": false}, "notes_on_the_results": {"notes": ["Part of Pa 6d lies far down, among the s bands, which pull its lower mark down to −14.3 eV, and can pull its centre too, which comes out at −5.62 eV, so neither is given as a value.", "Part of Zr 4d lies far down, among the s bands, which pull its lower mark down to −10.0 eV, and can pull its centre too, which comes out at −3.95 eV, so neither is given as a value.", "Within 1.5 eV of the Fermi level the density of states, per eV and atom and averaged over about 0.1 eV, is highest (2.47) at +1.10 eV. Within 1.5 eV of the Fermi level it is lowest (0.26) at −0.20 eV.", "The remaining notes are on the crystal's structure and ground state.", "The magnetic order is undecided, since the lowest states are too close to rank with confidence."]}, "run_times": {"this_property": ["Our DFT code, r²SCAN single point with density of states (18 atoms, 300 k-points, 2,166-point k-mesh for the density of states, spin-polarised): 23 min on 16 vCPUs (Intel Xeon)."]}}